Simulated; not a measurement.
{"formula": "Ba2EuV2O8", "space_group": "R-3m", "property": "Bader charges", "method": {"name": "r²SCAN, with Bader's analysis of the density", "program": "our DFT code", "known_error": "In our tests on over 100 crystals, our DFT code's and VASP's mean charges of an element differed by 0.01 e in the median, and by about 0.3 e at most, in perchlorates, where our DFT code's match a calculation with all the electrons."}, "notes": ["A Bader charge is not an oxidation state: in a salt it's usually smaller, and in an alloy it also counts how the atoms share the space.", "Our own script averages the atoms' charges, and gives any maximum of the density on a bond between two like atoms of a non-metal or metalloid to those atoms.", "The remaining notes are on the crystal's structure and ground state.", "r²SCAN can make the volume of a compound of divalent Eu 5% too small.", "r²SCAN puts europium's filled 4f states too high, so the real gap may be much wider than r²SCAN's.", "r²SCAN can choose the wrong magnetic order, or give one to a crystal that really has none."], "caution": "The crystal's structure or ground state is in some doubt; see the notes after the results.", "structure": {"cell": {"a": 5.727, "c": 21.003}, "sites": [["Ba", "6c", 0, 0, 0.2029], ["Eu", "3a", 0, 0, 0], ["V", "6c", 0, 0, 0.4027], ["O", "6c", 0, 0, 0.3224], ["O", "18h", 0.1694, 0.8306, 0.0962]], "relaxed_in": "r²SCAN", "starting_structure": "a calculated one from the Open Quantum Materials Database"}, "values": {"mean_charges_e": {"Ba": 1.62, "Eu": 1.74, "V": 2.22, "O": -1.18}, "mean_basin_volumes_Å3": {"Ba": 22.1, "Eu": 19.1, "V": 7.4, "O": 15.1}}, "ground_state": {"method": "r²SCAN", "program": "our DFT code", "energy_above_hull_meV_per_atom": 37, "magnetic_order": "ferromagnetic", "kind_of_order_is_decided_in_this_method": false}, "notes_on_the_results": {"notes": ["The remaining notes are on the crystal's structure and ground state.", "The magnetic order is undecided, since the lowest states are too close to rank with confidence."]}, "run_times": {"this_property": ["Our DFT code, r²SCAN single point with Bader charges (13 atoms, 196 k-points, spin-polarised): 98 s on 4 vCPUs (Intel Xeon)."]}}